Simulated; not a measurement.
{"formula": "MgZrBi2", "space_group": "P4/mmm", "property": "electric field gradients and quadrupole couplings", "method": {"name": "r²SCAN+rVV10", "program": "dft", "known_error": "In our tests on 74 crystals, 83 quadrupole couplings of various elements lay typically 10% from the measured ones, and within 25% four times in five, though small ones can be far off."}, "notes": ["The gradients are for atoms at rest. Vzz is the tensor's principal value of largest size. A coupling is the size of eQVzz/h, for the isotope's tabulated quadrupole moment Q (Stone, IAEA, INDC(NDS)-0833, 2021, and for Bi arXiv:2503.19488). The gradients are calculated with harder PAW data than usual, which can change the gradients at elements other than Bi by about a tenth.", "Spin–orbit coupling is left out, which can move the gradients at and beside Bi. In our tests it moved some heavy elements' by next to nothing, and Bi's in Bi₂Se₃ by over half."], "caution": "Some of these results are doubtful; see the notes after them.", "structure": {"cell": {"a": 3.89, "c": 6.554}, "sites": [["Mg", "1a", 0, 0, 0], ["Zr", "1b", 0, 0, 0.5], ["Bi", "2h", 0.5, 0.5, 0.2589]], "relaxed_in": "r²SCAN+rVV10", "starting_structure": "a calculated one from the Alexandria database"}, "values": {"sites": {"Mg": {"Vzz_1e21_V_per_m2": -1.99, "asymmetry": 0.0, "isotope": "25Mg", "quadrupole_coupling_size_MHz": 9.59, "highest_NQR_line_MHz": 2.88}, "Zr": {"Vzz_1e21_V_per_m2": 0.92, "asymmetry": 0.0, "isotope": "91Zr", "quadrupole_coupling_size_MHz": 3.91, "highest_NQR_line_MHz": 1.17}, "Bi": {"Vzz_1e21_V_per_m2": 45.4, "asymmetry": 0.0, "Vzz_axis": "along c (towards a neighbouring Bi)", "isotope": "209Bi", "quadrupole_coupling_size_MHz": 463, "highest_NQR_line_MHz": 77.2}}}, "ground_state": {"method": "r²SCAN+rVV10", "program": "dft", "energy_above_hull_meV_per_atom": 132, "magnetic_order": "none"}, "notes_on_the_results": {"notes": ["By Löwdin's projections, Bi's p orbital along the axis of Vzz holds 1.11 electrons, and the two across it 1.33 each on average. These counts move charge from anions to cations, so they compare only between sites with like neighbours, and to about 0.03 electron. In our tests such counts followed large changes of a gradient, but not always those of about 10%.", "At Mg and Zr, a coarser mesh of k-points may change the gradient by up to a quarter, or by 0.04 × 10²¹ V/m² where it is small."]}, "run_times": {"this_property": ["r²SCAN+rVV10 single point with electric field gradients, 2 runs (4 atoms, 800 eV cutoff): 24 s (3,872 k-points) and 44 s (9,600 k-points) on 16 vCPUs (Intel Xeon).", "r²SCAN+rVV10 single point (4 atoms, 2,016 k-points): 35 s on 4 vCPUs (Intel Xeon).", "Together these used 20 vCPU-minutes."]}}